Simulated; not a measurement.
{"formula": "BeSb2", "space_group": "C2/c", "property": "dielectric response", "method": {"name": "r²SCAN perturbation theory for the field, and r²SCAN+rVV10 finite displacements for the vibrations, at 0 K", "program": "dft", "known_error": "In our tests against measurements, in r²SCAN, electronic permittivities of main-group and closed-shell compounds were typically 4% too high (65 crystals), and static ones under 20 were 4% off (85, mostly measured at room temperature)."}, "notes": ["The indices and the reflectance, at normal incidence, hold well below the gap and above the vibrations, and the polarisability is by Clausius and Mossotti's relation. A single permittivity is a mean over directions, and the single index and the reflectance follow from the mean electronic permittivity. The principal indices are listed lowest first, and the birefringence is their spread.", "Tensors have x along a and y in the plane of a and b, and a Born tensor is that of the atom at its site's listed position, with a row for each direction of the field. An element's sites are numbered in the structure's order.", "The listed frequencies are harmonic, at Γ and transverse, with each degenerate set given once. Stability away from Γ wasn't calculated.", "The remaining notes are on the crystal's structure and ground state.", "The ground state's two gaps alone don't show whether spin–orbit coupling has inverted the bands.", "With spin–orbit coupling a gap in r²SCAN+rVV10 is usually too narrow, unless the bands are inverted, so it needn't be nearer the real one than the gap without."], "caution": "Some of these results are doubtful; see the notes after them.", "structure": {"cell": {"a": 11.875, "b": 11.871, "c": 9.287, "beta": 108.6}, "sites": [["Be", "8f", 0.082, 0.1866, 0.0787], ["Be", "8f", 0.1683, 0.4377, 0.4183], ["Sb", "4e", 0, 0.0816, 0.25], ["Sb", "4e", 0, 0.5428, 0.25], ["Sb", "8f", 0.0786, 0.3123, 0.5604], ["Sb", "8f", 0.1726, 0.0617, 0.9423], ["Sb", "8f", 0.2299, 0.3127, 0.2469]], "relaxed_in": "r²SCAN+rVV10", "starting_structure": "a guess, made by putting other elements into another crystal's structure, and relaxing or resizing it with learned potentials"}, "values": {"static_permittivity": 15.0, "electronic_permittivity": 14.9, "ionic_permittivity": 0.12, "refractive_index": 3.86, "principal_refractive_indices": [3.819, 3.876, 3.893], "birefringence": 0.074, "reflectance_below_the_gap": 0.347, "electronic_polarisability_Å3_per_formula_unit": 15.2, "static_permittivity_tensor": [[15.2, 0, 0.2], [0, 15.2, 0], [0.2, 0, 14.8]], "electronic_permittivity_tensor": [[15.1, 0, 0.2], [0, 15.0, 0], [0.2, 0, 14.7]], "born_charges_e": [{"site": "Be1", "mean": 0.29, "tensor": [[0.25, -0.19, -0.04], [-0.25, 0.29, 0.01], [-0.1, 0.17, 0.32]]}, {"site": "Be2", "mean": 0.28, "tensor": [[0.3, 0.27, 0.03], [0.22, 0.26, 0.06], [0.19, 0.09, 0.27]]}, {"site": "Sb1", "mean": -0.29, "tensor": [[-0.34, 0, 0.46], [0, -0.26, 0], [0.3, 0, -0.27]]}, {"site": "Sb2", "mean": -0.18, "tensor": [[-0.29, 0, -0.42], [0, -0.27, 0], [-0.37, 0, 0.02]]}, {"site": "Sb3", "mean": -0.09, "tensor": [[-0.03, -0.29, 0.03], [-0.26, 0.05, 0], [-0.11, 0.05, -0.27]]}, {"site": "Sb4", "mean": 0.02, "tensor": [[0.08, 0.56, 0.02], [0.6, -0.01, 0.06], [0, -0.03, 0]]}, {"site": "Sb5", "mean": -0.27, "tensor": [[-0.28, -0.06, -0.06], [-0.06, -0.33, -0.48], [0.06, -0.36, -0.2]]}], "infrared_active_frequencies_cm-1": [55, 62, 68, 68, 76, 80, 89, 101, 102, 122, 131, 151, 152, 167, 171, 172, 178, 182, 183, 185, 191, 446, 446, 450, 452, 455, 455, 465, 472, 515, 524, 526, 533], "permittivity_that_each_adds": [0.01, 0.0, 0.0, 0.0, 0.01, 0.01, 0.01, 0.01, 0.01, 0.0, 0.01, 0.0, 0.0, 0.0, 0.01, 0.0, 0.0, 0.0, 0.0, 0.0, 0.0, 0.0, 0.0, 0.0, 0.0, 0.0, 0.0, 0.0, 0.0, 0.01, 0.01, 0.01, 0.0], "other_optical_frequencies_cm-1": [48, 49, 51, 54, 63, 64, 72, 72, 79, 86, 88, 98, 99, 127, 147, 149, 164, 164, 172, 176, 177, 184, 185, 186, 446, 447, 449, 449, 451, 452, 464, 465, 513, 524, 527, 527], "highest_polar_longitudinal_frequency_cm-1": 534}, "ground_state": {"method": "r²SCAN+rVV10", "program": "dft", "energy_above_hull_meV_per_atom": 7, "magnetic_order": "none"}, "notes_on_the_results": {"notes": ["The least direct gap is only 0.39 eV in r²SCAN+rVV10, whose gaps are usually too narrow, so the electronic permittivity and the figures that grow with it may be too large. In our tests r²SCAN's ε∞ was 7% above measurement in GaAs, but 29% in Cu₂O, whose band edge has d states.", "Of the 0.12 that the ions add to the mean permittivity, 0.01 comes from the vibration at 80 cm⁻¹ (kinetic energy 98% Sb), 0.01 from that at 515 cm⁻¹ (97% Be) and 0.01 from that at 524 cm⁻¹ (94% Be). The polar vibrations' mean frequency, weighted by what each adds and taken over inverse squares, is 110 cm⁻¹.", "The lowest optical vibration's kinetic energy is 99% Sb, and the highest one's 98% Be.", "Spin–orbit coupling more than halves the gap in r²SCAN+rVV10, so these values, which leave it out, may be far off.", "With so narrow a gap the electronic permittivity can be far off.", "The structure's symmetry forbids piezoelectricity.", "The remaining notes are on the crystal's structure and ground state.", "In r²SCAN+rVV10, a gap as narrow as this crystal's is often half the real one, or less."]}, "run_times": {"this_property": ["r²SCAN+rVV10 finite-difference Γ-point phonons with their ground state (24 atoms, 75 k-points): 11 min on 16 vCPUs (AMD EPYC).", "r²SCAN DFPT permittivity and Born charges with their ground state (24 atoms, 75 k-points, further k-points of its own for the field's response): 6.5 min on 16 vCPUs (AMD EPYC).", "Together these used 4.7 vCPU-hours."]}}